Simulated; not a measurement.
{"formula": "La5Y3", "space_group": "Pmmm", "property": "magnetic ground state among collinear orders", "method": {"name": "r²SCAN", "program": "dft", "known_error": "On metals with no moment on V to Ni or in an f shell in our tests, it told rightly whether a magnet has a net moment or is an antiferromagnet in 4 of 7, gave moments to 7 of 18 that have no magnetic order, and made weak magnets' moments several times too large. Its competing phases and elements may have used any of our builds. Put on one zero, their energies agreed within 0.13 meV per atom in nine of ten, but about one magnetic run in fifty ended in another state."}, "notes": ["The moments are spins alone, and a site's is that within a sphere whose radius is about 0.4 of its atom's shortest bond.", "A label such as La2 counts that element's sites, in the structure's order."], "caution": "Some of these results are doubtful; see the notes after them.", "values": {"magnetic_order": "antiferromagnetic", "kind_of_order_is_decided_in_this_method": true, "net_moment_μB_per_formula_unit": 0.0, "site_moments_μB": {"La2": [0.28, -0.28], "La4": [0.2, -0.2], "Y1": [0.41, -0.41], "Y2": [0.2, -0.2]}, "list_of_orders": [{"order": "the ground state's order (spins opposed in all of the La2–Y2 pairs at 3.66 Å, none of the Y1–Y1 pairs at 5.12 Å, none of the Y2–Y2 pairs at 5.23 Å and none of the Y1–Y1 pairs at 5.30 Å)", "energy_meV_per_magnetic_atom": -25}, {"order": "spins opposed in all of the Y1–Y1 pairs at 5.12 Å and all at 5.30 Å (no moment on La and 0.2 μB on only 1/3 of the Y)", "energy_meV_per_magnetic_atom": -6.3}, {"order": "spins opposed in none of the Y1–Y1 pairs at 5.12 Å, all of the La3–Y1 pairs at 5.28 Å and all of the Y1–Y1 pairs at 5.30 Å (0.2 μB on only 1/5 of the La and 0.3 μB on only 1/3 of the Y)", "energy_meV_per_magnetic_atom": -4.9}, {"order": "no moments", "energy_meV_per_magnetic_atom": 0}]}, "structure": {"cell": {"a": 5.251, "b": 5.243, "c": 10.559}, "sites": [["La", "1a", 0, 0, 0], ["La", "1c", 0, 0, 0.5], ["La", "1f", 0.5, 0.5, 0], ["La", "2r", 0, 0.5, 0.2484], ["Y", "1h", 0.5, 0.5, 0.5], ["Y", "2s", 0.5, 0, 0.2478]], "relaxed_in": "r²SCAN", "starting_structure": "a calculated one from the Alexandria database"}, "ground_state": {"method": "r²SCAN", "program": "dft", "energy_above_hull_meV_per_atom": 34}, "notes_on_the_results": {"notes": ["By their coarse meshes of k-points, the list's energies can be several meV off.", "Spins are parallel out to 10.50 Å, and opposed in all of the La2–La2 pairs at 10.56 Å and in all of the Y1–Y1 pairs at 10.56 Å. That leaves out the La and Y atoms with smaller moments. The spins form alternating (001) layers, 10.6 Å apart. Only some starts reach its moments, and DFT often gives such a metal moments that the real one lacks, so this one's may not be real.", "This is the lowest state found from 19 collinear starts. The list's distances and energies, per magnetic atom, are from rougher runs with fewer k-points, on the structure relaxed from parallel spins. With the two compared states relaxed and with the full k-points, this state lies 33 meV per magnetic atom below the state without moments. The list leaves out further states, from −4.0 up. The atoms that count as magnetic here are 1/5 of the La and 1/3 of the Y."]}}